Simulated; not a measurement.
{"material": "Pt(001) on PbWO₄(101) (scheelite structure)", "family": "metal films on oxides and halides", "design": {"metal": "Pt(001)", "substrate": "PbWO4(101)"}, "interface": "Pt(001) on PbWO₄(101) (scheelite structure)", "metal_structure": "fcc", "model": "A clean film on a clean face, at 0 K. It is strained to a common cell with at least six of its atoms to a layer, and never to a smaller one or a multiple of that, even where the two lattices match, so it usually meets the face at many different sites. The work of adhesion is the work to part them, or twice the metal's surface energy if that is less. The contact angle follows from it by the Young–Dupré equation.", "method": "r²SCAN+rVV10 with PAW at 450 eV, in the DFT code. The learned potential PET-MAD searched for the face's reconstruction and the film's placing, and DFT relaxed the lowest that it found, with the ceramic's lower half held and the film's outer layers rigid. There is no dipole correction. Each material's crystal and surface energy, and an insulator's band edges, were calculated once beforehand, and aren't among this design's timed runs.", "check_against_measurements": {"summary": "The work of adhesion was compared with published wetting, mostly read at second hand (Harding 1970, Ogino 1973, Li 1992, Gladkikh 2015, and others). Nearly all is of liquid drops, whose works were divided by 0.78, the median ratio of the liquids' measured tensions to the calculated surface energies. On 46 pairs, changes were 0.73 J/m² off, against 0.84 for predicting none, but changes of substrate alone were no better than predicting none, and Fe, Co and Ni on silica came out about 1 J/m² too low. So the least change is supported only for a change of metal. A single contact angle, fitted to all pairs, does better, at 0.60. Pairs that reacted in the laboratory were left out, though some are allowed here, such as Ti on MgO. The angle was not scored, and the height and the barrier are unchecked. Three pairs that were found later, on Y₂O₃ and BaTiO₃, were missed by 0.4 to 0.6 J/m², and leave those figures nearly as they are. Only 16 of the listed crystals were compared, so the rest are unchecked, as are films of Sb, Bi and compounds.", "properties": {"work of adhesion": {"bar": "missed, with an error in a change of 0.73 J/m² where at most 0.45 was allowed, and 73% of signs right where 80% were needed", "least_change_taken_as_resolved": "0.8 J/m²"}}, "failed": {"a work of adhesion's change between two substrates": "an error in a change of 0.68 J/m², against a bar of 0.45 and 0.60 for predicting no change"}}, "warnings": ["There is no Hubbard U, and no spin unless the metal is a magnet, so electrons that pass to the oxide's cations are poorly described.", "There is no spin–orbit coupling, which weakens the bonds of metallic bismuth, and lowers the conduction edge of a compound of lead or bismuth."], "work_of_adhesion_J_per_m2": 0.86, "work_to_part_J_per_m2": 0.86, "work_to_part_before_sides_relax_J_per_m2": 1.1, "work_to_part_by_PET_MAD_J_per_m2": 0.39, "given_back_as_sides_relax_J_per_m2": {"film": 0.08, "ceramic": 0.16}, "contact_angle_degrees": 131, "metal_surface_energy_J_per_m2": 2.5, "ceramic_surface_energy_mean_of_both_faces_J_per_m2": 0.5, "first_layer_above_highest_ceramic_atom_angstrom": 2.14, "first_layer_to_nearest_ceramic_atom": {"Pt–Pb": {"least_angstrom": 2.77, "mean_angstrom": 3.31, "film_atoms": 14, "film_atoms_near_the_least": 8, "near_means_within_angstrom": 0.35}, "Pt–O": {"least_angstrom": 2.1, "mean_angstrom": 3.04, "film_atoms": 14, "film_atoms_near_the_least": 4, "near_means_within_angstrom": 0.35}, "Pt–W": {"least_angstrom": 3.56, "mean_angstrom": 4.12, "film_atoms": 14, "film_atoms_near_the_least": 8, "near_means_within_angstrom": 0.35}}, "in_the_top_angstrom_of_a_cell_of_the_bare_face": "3 O and 1 Pb", "area_angstrom2": 107.3, "film_principal_strains": [0.0127, -0.0179], "angle_as_laid_between_film_shortest_in_plane_bond_and_face_shortest_repeat_degrees": 0.0, "k_mesh": [5, 2, 1], "electron_barrier_with_HSE06_edges_eV": 2.55, "ceramic_HSE06_gap_on_its_mesh_eV": 4.36, "barrier_range_over_the_middle_atoms_eV": 0.38, "barrier_definition": "The bulk's HSE06 conduction edge, lined up on the electrostatic potential at the slab's middle atoms, less the slab's r²SCAN+rVV10 Fermi level. The range is the span of those atoms' line-ups. That span is between single sites of a thin, relaxed slab, and isn't the mean's error. In 173 test designs the innermost atoms alone moved the mean by at most about 0.25 eV.", "bulk_HSE06_and_r2SCAN_edges_seconds_on_16_CPUs": 376, "crystals": ["PbWO₄ is indexed in I41/a, with a = 5.452 Å, c = 11.933 Å, as DFT relaxed it. It started from the Crystallography Open Database's entry 9009813, which PET-MAD relaxed first."], "structure_relaxed_by_PET_MAD": {"cell_angstrom": [[2.092, 5.035, 0.0], [-19.218, 5.035, 0.0], [0.0, 0.0, 27.82]], "elements": ["Pb", "Pb", "Pb", "O", "O", "O", "O", "O", "O", "O", "O", "O", "W", "W", "W", "O", "O", "O", "O", "O", "O", "W", "W", "W", "O", "O", "O", "O", "O", "O", "O", "O", "O", "Pb", "Pb", "Pb", "Pb", "Pb", "Pb", "O", "O", "O", "O", "O", "O", "O", "O", "O", "W", "W", "W", "O", "O", "O", "O", "O", "O", "W", "W", "W", "O", "O", "O", "O", "O", "O", "O", "O", "O", "Pb", "Pb", "Pb", "Pt", "Pt", "Pt", "Pt", "Pt", "Pt", "Pt", "Pt", "Pt", "Pt", "Pt", "Pt", "Pt", "Pt", "Pt", "Pt", "Pt", "Pt", "Pt", "Pt", "Pt", "Pt", "Pt", "Pt", "Pt", "Pt", "Pt", "Pt", "Pt", "Pt", "Pt", "Pt", "Pt", "Pt", "Pt", "Pt", "Pt", "Pt", "Pt", "Pt", "Pt", "Pt", "Pt", "Pt", "Pt", "Pt", "Pt", "Pt", "Pt", "Pt", "Pt", "Pt", "Pt", "Pt", "Pt", "Pt"], "positions_angstrom": [[-4.394, 4.64, 5.634], [-11.497, 4.64, 5.634], [-16.508, 9.675, 5.634], [0.214, 3.898, 5.5], [-6.89, 3.898, 5.5], [-13.993, 3.898, 5.5], [-2.516, 3.131, 6.036], [-9.619, 3.131, 6.036], [-14.631, 8.166, 6.036], [-2.346, 5.927, 6.412], [-9.449, 5.927, 6.412], [-16.553, 5.927, 6.412], [-0.858, 3.158, 6.676], [-7.962, 3.158, 6.676], [-12.973, 8.193, 6.676], [-0.282, 1.444, 6.914], [-5.293, 6.478, 6.914], [-12.396, 6.478, 6.914], [-4.953, 3.486, 7.589], [-12.057, 3.486, 7.589], [-17.068, 8.52, 7.589], [-4.372, 1.792, 7.921], [-9.384, 6.827, 7.921], [-16.487, 6.827, 7.921], [-0.746, 4.036, 8.24], [-7.85, 4.036, 8.24], [-14.953, 4.036, 8.24], [-2.745, 1.899, 8.644], [-7.756, 6.934, 8.644], [-14.86, 6.934, 8.644], [-3.301, 5.908, 9.067], [-10.404, 5.908, 9.067], [-17.508, 5.908, 9.067], [-0.826, 0.343, 9.182], [-5.837, 5.378, 9.182], [-12.941, 5.378, 9.182], [-2.225, 3.913, 10.36], [-9.289, 3.892, 10.395], [-14.354, 8.944, 10.518], [-4.774, 3.303, 10.498], [-11.866, 3.3, 10.53], [-16.806, 8.316, 10.532], [-0.312, 2.297, 10.78], [-7.389, 2.295, 10.808], [-12.418, 7.28, 11.111], [-0.277, 5.18, 11.351], [-7.331, 5.188, 11.362], [-14.314, 5.179, 11.688], [-5.807, 2.437, 11.659], [-10.752, 7.441, 11.726], [-17.93, 7.399, 11.583], [-2.909, 5.891, 12.064], [-10.14, 5.777, 12.063], [-17.34, 5.741, 11.954], [-2.848, 2.737, 12.657], [-9.854, 2.59, 12.765], [-14.888, 7.756, 12.76], [-2.366, 1.024, 12.907], [-7.056, 5.986, 12.941], [-14.338, 6.114, 13.192], [1.231, 3.253, 13.107], [-5.803, 3.519, 13.066], [-10.692, 8.362, 13.246], [-0.699, 1.11, 13.444], [-5.334, 6.257, 13.278], [-12.739, 6.214, 14.07], [-1.201, 5.24, 14.241], [-7.841, 5.129, 14.32], [-15.528, 5.384, 14.311], [-3.762, 4.562, 14.008], [-10.843, 4.455, 14.044], [-16.165, 9.536, 14.076], [-11.458, 9.261, 16.455], [-14.147, 10.401, 16.314], [-16.727, 11.511, 16.439], [-19.303, 12.53, 16.446], [-21.868, 13.58, 16.434], [-24.438, 14.601, 16.253], [-27.136, 15.789, 16.476], [-10.533, 11.847, 16.2], [-13.052, 12.89, 16.41], [-15.598, 13.971, 16.464], [-20.2, 9.937, 16.277], [-22.973, 11.132, 16.464], [-25.583, 12.148, 16.437], [-28.133, 13.196, 16.48], [-10.772, 7.488, 18.379], [-13.307, 8.535, 18.326], [-15.843, 9.688, 18.346], [-18.512, 10.755, 18.385], [-21.117, 11.815, 18.374], [-23.747, 12.961, 18.322], [-26.309, 13.974, 18.38], [-9.71, 10.025, 18.391], [-12.279, 11.078, 18.358], [-14.854, 12.189, 18.383], [-17.496, 13.312, 18.36], [-20.06, 14.35, 18.367], [-22.674, 15.428, 18.382], [-25.264, 16.471, 18.383], [-11.503, 9.311, 20.357], [-14.099, 10.39, 20.357], [-16.695, 11.469, 20.357], [-19.291, 12.548, 20.357], [-21.887, 13.627, 20.357], [-24.483, 14.706, 20.357], [-27.079, 15.785, 20.357], [-10.457, 11.829, 20.357], [-13.053, 12.908, 20.357], [-15.649, 13.986, 20.357], [-20.338, 10.03, 20.357], [-22.934, 11.109, 20.357], [-25.53, 12.188, 20.357], [-28.126, 13.267, 20.357], [-10.728, 7.513, 22.32], [-13.324, 8.592, 22.32], [-15.92, 9.671, 22.32], [-18.516, 10.75, 22.32], [-21.112, 11.829, 22.32], [-23.708, 12.908, 22.32], [-26.304, 13.986, 22.32], [-9.682, 10.03, 22.32], [-12.278, 11.109, 22.32], [-14.874, 12.188, 22.32], [-17.47, 13.267, 22.32], [-20.066, 14.346, 22.32], [-22.662, 15.425, 22.32], [-25.258, 16.504, 22.32]]}, "structure_relaxed_by_DFT": {"cell_angstrom": [[2.092, 5.035, 0.0], [-19.218, 5.035, 0.0], [0.0, 0.0, 27.82]], "elements": ["Pb", "Pb", "Pb", "O", "O", "O", "O", "O", "O", "O", "O", "O", "W", "W", "W", "O", "O", "O", "O", "O", "O", "W", "W", "W", "O", "O", "O", "O", "O", "O", "O", "O", "O", "Pb", "Pb", "Pb", "Pb", "Pb", "Pb", "O", "O", "O", "O", "O", "O", "O", "O", "O", "W", "W", "W", "O", "O", "O", "O", "O", "O", "W", "W", "W", "O", "O", "O", "O", "O", "O", "O", "O", "O", "Pb", "Pb", "Pb", "Pt", "Pt", "Pt", "Pt", "Pt", "Pt", "Pt", "Pt", "Pt", "Pt", "Pt", "Pt", "Pt", "Pt", "Pt", "Pt", "Pt", "Pt", "Pt", "Pt", "Pt", "Pt", "Pt", "Pt", "Pt", "Pt", "Pt", "Pt", "Pt", "Pt", "Pt", "Pt", "Pt", "Pt", "Pt", "Pt", "Pt", "Pt", "Pt", "Pt", "Pt", "Pt", "Pt", "Pt", "Pt", "Pt", "Pt", "Pt", "Pt", "Pt", "Pt", "Pt", "Pt", "Pt", "Pt", "Pt"], "positions_angstrom": [[-4.394, 4.64, 5.634], [-11.497, 4.64, 5.634], [-16.508, 9.675, 5.634], [0.214, 3.898, 5.5], [-6.89, 3.898, 5.5], [-13.993, 3.898, 5.5], [-2.516, 3.131, 6.036], [-9.619, 3.131, 6.036], [-14.631, 8.166, 6.036], [-2.346, 5.927, 6.412], [-9.449, 5.927, 6.412], [-16.553, 5.927, 6.412], [-0.858, 3.158, 6.676], [-7.962, 3.158, 6.676], [-12.973, 8.193, 6.676], [-0.282, 1.444, 6.914], [-5.293, 6.478, 6.914], [-12.396, 6.478, 6.914], [-4.953, 3.486, 7.589], [-12.057, 3.486, 7.589], [-17.068, 8.52, 7.589], [-4.372, 1.792, 7.921], [-9.384, 6.827, 7.921], [-16.487, 6.827, 7.921], [-0.746, 4.036, 8.24], [-7.85, 4.036, 8.24], [-14.953, 4.036, 8.24], [-2.745, 1.899, 8.644], [-7.756, 6.934, 8.644], [-14.86, 6.934, 8.644], [-3.301, 5.908, 9.067], [-10.404, 5.908, 9.067], [-17.508, 5.908, 9.067], [-0.826, 0.343, 9.182], [-5.837, 5.378, 9.182], [-12.941, 5.378, 9.182], [-2.233, 3.894, 10.342], [-9.299, 3.886, 10.368], [-14.355, 8.94, 10.484], [-4.775, 3.296, 10.46], [-11.877, 3.314, 10.502], [-16.818, 8.321, 10.498], [-0.313, 2.296, 10.767], [-7.404, 2.293, 10.793], [-12.427, 7.282, 11.09], [-0.276, 5.179, 11.302], [-7.335, 5.175, 11.316], [-14.314, 5.16, 11.584], [-5.811, 2.422, 11.615], [-10.76, 7.457, 11.702], [-17.93, 7.408, 11.566], [-2.966, 5.855, 12.001], [-10.13, 5.798, 12.027], [-17.322, 5.757, 11.94], [-2.883, 2.676, 12.643], [-9.889, 2.565, 12.731], [-14.912, 7.712, 12.731], [-2.341, 0.983, 12.876], [-7.103, 5.957, 12.908], [-14.327, 6.068, 13.109], [1.219, 3.292, 13.069], [-5.82, 3.476, 13.038], [-10.707, 8.379, 13.216], [-0.669, 1.117, 13.389], [-5.386, 6.218, 13.281], [-12.725, 6.19, 13.974], [-1.212, 5.141, 14.142], [-7.954, 5.057, 14.219], [-15.5, 5.288, 14.207], [-3.776, 4.553, 13.969], [-10.812, 4.479, 13.997], [-16.124, 9.543, 14.048], [-11.452, 9.247, 16.435], [-14.125, 10.399, 16.249], [-16.719, 11.493, 16.393], [-19.282, 12.541, 16.421], [-21.854, 13.583, 16.391], [-24.408, 14.673, 16.204], [-27.145, 15.809, 16.454], [-10.559, 11.854, 16.164], [-13.077, 12.893, 16.402], [-15.613, 13.966, 16.413], [-20.215, 9.983, 16.22], [-22.967, 11.129, 16.419], [-25.54, 12.193, 16.411], [-28.11, 13.222, 16.42], [-10.757, 7.495, 18.34], [-13.317, 8.544, 18.267], [-15.873, 9.685, 18.306], [-18.52, 10.741, 18.323], [-21.103, 11.803, 18.315], [-23.723, 12.939, 18.308], [-26.29, 13.988, 18.317], [-9.707, 10.039, 18.332], [-12.281, 11.079, 18.3], [-14.862, 12.174, 18.329], [-17.482, 13.293, 18.321], [-20.046, 14.353, 18.308], [-22.681, 15.415, 18.312], [-25.244, 16.477, 18.322], [-11.502, 9.31, 20.26], [-14.098, 10.388, 20.26], [-16.694, 11.467, 20.26], [-19.29, 12.546, 20.26], [-21.886, 13.625, 20.26], [-24.482, 14.704, 20.26], [-27.078, 15.783, 20.26], [-10.456, 11.827, 20.26], [-13.052, 12.906, 20.26], [-15.648, 13.985, 20.26], [-20.336, 10.029, 20.26], [-22.932, 11.108, 20.26], [-25.528, 12.187, 20.26], [-28.124, 13.266, 20.26], [-10.727, 7.511, 22.223], [-13.323, 8.59, 22.223], [-15.919, 9.669, 22.223], [-18.515, 10.748, 22.223], [-21.111, 11.827, 22.223], [-23.707, 12.906, 22.223], [-26.303, 13.985, 22.223], [-9.681, 10.029, 22.223], [-12.277, 11.108, 22.223], [-14.873, 12.187, 22.223], [-17.469, 13.266, 22.223], [-20.065, 14.344, 22.223], [-22.661, 15.423, 22.223], [-25.257, 16.502, 22.223]]}, "run_times": ["search of a film's placings with PET-MAD (128 atoms): 222 s on 16 vCPUs (AMD EPYC).", "r²SCAN+rVV10 relaxation of a slab, 5 runs (56 to 128 atoms): 143 to 510 s each on 16 vCPUs (AMD EPYC, Intel Xeon).", "r²SCAN+rVV10 levels of a slab (128 atoms): 152 s on 16 vCPUs (AMD EPYC)."]}